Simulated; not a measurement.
{"formula": "MgHfN2", "space_group": "Pnma", "property": "effective masses", "method": {"name": "r²SCAN without spin–orbit coupling or phonons, as the bare bands' conductivity masses, averaged over each edge's carriers at 300 K", "program": "The DFT code and BoltzTraP2 26.3.1", "known_error": "In our tests against HSE06 with spin–orbit coupling, r²SCAN's mean masses were 8% off for the electrons of 12 semiconductors and 13% off for the holes of nine, which were mostly too light."}, "notes": ["A carrier's mass is the harmonic mean over directions.", "The distance to the next band is the least at one k-point, among the states within 0.1 eV of the edge.", "Coordinates of k are in the reciprocal axes of the conventional cell.", "The remaining notes are on the crystal's structure and ground state.", "The gap in r²SCAN is typically 20 to 30% too narrow, by our tests."], "values": {"electron_mass_mₑ": 0.58, "electron_masses_by_direction_mₑ": {"along b": 0.35, "along a": 0.77, "along c": 1.0}, "electron_density_of_states_mass_mₑ": 1.0, "effective_density_of_conduction_states_at_300_K_per_cm3": 2.5e+19, "conduction_bottom_at": "near k = (0, 0, 0.25)", "distance_to_the_next_conduction_band_eV": 0.18, "hole_mass_mₑ": 0.44, "hole_masses_by_direction_mₑ": {"along b": 0.2, "along c": 1.1, "along a": 1.3}, "hole_density_of_states_mass_mₑ": 0.63, "effective_density_of_valence_states_at_300_K_per_cm3": 1.3e+19, "valence_top_at": "Γ", "distance_to_the_next_valence_band_eV": 0.67}, "structure": {"cell": {"a": 6.368, "b": 4.419, "c": 7.386}, "sites": [["Mg", "4c", 0.0783, 0.25, 0.1187], ["Hf", "4c", 0.0878, 0.25, 0.6304], ["N", "4c", 0.4157, 0.25, 0.632], ["N", "4c", 0.4206, 0.25, 0.1152]], "relaxed_in": "r²SCAN", "starting_structure": "a calculated one from the Alexandria database"}, "ground_state": {"method": "r²SCAN", "program": "dft", "energy_above_hull_meV_per_atom": 49, "magnetic_order": "none"}, "notes_on_the_results": {"notes": ["The remaining notes are on the crystal's structure and ground state.", "The crystal lies 49 meV per atom above another structure of this formula, one built by analogy with a form of MgZrN₂, in space group I4_1/amd."]}, "run_times": {"this_property": ["r²SCAN single point with band energies, 2 runs (16 atoms, 54 k-points): 12 s (bands at 1 k-point) and 20 s (bands at 60 k-points) on 4 vCPUs (AMD EPYC).", "r²SCAN single point with band energies, 5 runs (16 atoms, 54 k-points): from 9 s (bands at 117 k-points) to 16 s (bands at 320 k-points) on 16 vCPUs (AMD EPYC), summing to 64 s.", "BoltzTraP2, band interpolation and Boltzmann transport (16 atoms, 4 bands, 648 irreducible k-points): 21 s on 4 vCPUs (AMD EPYC).", "Together these used 21 vCPU-minutes."]}}